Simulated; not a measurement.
{"formula": "NiFe2O4", "space_group": "Imma", "property": "the optical frequencies, with the atoms that move in each", "method": {"name": "lattice dynamics at Γ, starting from the crystal as relaxed in PBE0", "program": "our DFT code", "run_in": "PBE0", "as_run": ["Our DFT code calculated the vibrations at Γ by perturbation theory in PBE0, for the relaxed crystal, in its magnetic order. The force constants come from a coarser k-mesh than usual, on which soft polar vibrations come out too soft."], "in_general": "The harmonic frequencies at the zone centre of the primitive cell are calculated in the ground state's own method and magnetic order, for a metal or an insulator. They leave out the longitudinal shift, anharmonicity and the rest of the zone, so they can't show that a crystal is stable. Against 15 or more crystals' measurements, r²SCAN's and HSE06's highest frequency was typically 2 or 3% off, more if soft. Our DFT code gives the force constants, or VASP the forces on displaced atoms, from which our own scripts take them. The scripts impose the crystal's symmetry and the acoustic sum rule, and find the modes.", "caveats": ["The real crystal is a cubic inverse spinel, with Ni and Fe mixed on the octahedral sites. This is an ordered model of it, in Imma, whose a and b axes lie at 45° to the cube's."]}, "notes": ["Our DFT code calculated the vibrations at Γ by perturbation theory in PBE0, for the relaxed crystal, in its magnetic order. The force constants come from a coarser k-mesh than usual, on which soft polar vibrations come out too soft."], "values": {"lowest_optical_vibration_at_Γ_in_cm⁻¹": 146, "highest_vibration_at_Γ_without_the_longitudinal_shift_in_cm⁻¹": 718}, "structure": {"cell": {"a": 5.914, "b": 5.892, "c": 8.303}, "sites": [["Ni", "4a", 0, 0, 0], ["Fe", "4c", 0.25, 0.25, 0.25], ["Fe", "4e", 0, 0.25, 0.6209], ["O", "8h", 0, 0.0145, 0.2488], ["O", "8i", 0.2417, 0.25, 0.0096]], "relaxed_in": "PBE0", "starting_structure": "a calculated one from the Materials Project"}, "notes_on_the_results": {"notes": ["Optical vibrations at Γ in cm⁻¹, each with the element that has the largest share of its kinetic energy: 146 (75% Fe), 149 (67% Fe), 161 (68% Ni), 170 (92% Fe), 187 (53% Ni), 202 (51% Fe), 212 (76% Fe), 215 (71% Ni), 217 (78% Fe), 223 (78% Fe), 225 (59% Ni), 317 (99% O), 325 (59% O), 326 (100% O), 332 (99% O), 334 (100% O), 341 (98% O), 349 (46% Fe), 349 (54% Ni), 351 (65% Fe), 365 (66% O), 368 (67% O), 379 (87% Fe), 381 (90% O), 396 (85% O), 404 (78% O), 475 (87% O), 477 (99% O), 483 (98% O), 487 (87% O), 494 (84% O), 534 (86% O), 551 (86% O), 565 (92% O), 566 (86% O), 583 (93% O), 609 (93% O), 691 (98% O), 718 (100% O). In a polar crystal these are the transverse frequencies.", "Each element's frequency in cm⁻¹, if one of its atoms moved in every primitive cell, all in step, with the other atoms held, as a root mean square over sites and directions: Ni 249, Fe 283 and O 460. The root mean square of all the frequencies at Γ, with the three acoustic ones as zero, is 391 cm⁻¹."]}, "run_times": {"this_calculation": ["Our DFT code, PBE0 DFPT Γ-point phonons with their ground state (14 atoms, 3×3×3 k-mesh, spin-polarised): 13 min on 16 vCPUs (AMD EPYC)."]}}